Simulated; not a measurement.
{"formula": "ZrTiBi", "space_group": "P4/nmm", "property": "relaxed structure and formation energy", "method": {"name": "r²SCAN", "program": "dft", "known_error": "On compounds other than oxides and halides in our tests, it missed measured formation enthalpies by 0.06 eV per atom and volumes by 1.6% on average. Its competing phases and elements may have used any of our builds. Put on one zero, their energies agreed within 0.13 meV per atom in nine of ten, but about one magnetic run in fifty ended in another state."}, "notes": ["The values with spin–orbit coupling rest on a further run, with no atom moved and the spins started along c. All the others leave it out. In our tests on four compounds of Pb, formation energies lay 0.12 eV per atom below measured enthalpies on average without the coupling, and 0.03 below with it.", "The hull is built from a list of measured and predicted phases of these elements, in the same method. Most of those were relaxed by a learned potential and then loosely by DFT, which in a few left the potential's cell as it was.", "In our tests the cohesive energies of 22 transition metals missed by 0.4 eV per atom on average, and a compound carries its elements' errors in proportion.", "Without spin–orbit coupling, which lowers free atoms of Tl, Pb, Bi and Po, the cohesive energy is too high.", "The states at the Fermi level are averaged over about 0.1 eV.", "The formation energy is relative to ω-Zr (lower in r²SCAN than its usual form), ω-Ti (lower in r²SCAN than its usual form) and rhombohedral Bi."], "caution": "Some of these results are doubtful; see the notes after them.", "structure": {"origin_choice": 2, "cell": {"a": 4.006, "c": 8.135}, "sites": [["Zr", "2c", 0.25, 0.25, 0.3721], ["Ti", "2a", 0.75, 0.25, 0], ["Bi", "2c", 0.25, 0.25, 0.7448]], "relaxed_in": "r²SCAN", "before_relaxation": {"source": "a calculated one from the Alexandria database", "space_group": "P4/nmm", "origin_choice": 2, "cell": {"a": 4.011, "c": 8.194}, "sites": [["Zr", "2c", 0.25, 0.25, 0.373], ["Ti", "2a", 0.75, 0.25, 0], ["Bi", "2c", 0.25, 0.25, 0.7451]]}}, "values": {"formation_energy_eV_per_atom": -0.361, "energy_above_hull_meV_per_atom": 10, "cohesive_energy_eV_per_atom": 4.58, "band_gap_eV": 0.0, "states_at_fermi_level_per_eV_per_atom": 0.65, "unenhanced_sommerfeld_coefficient_mJ_per_K2_per_mol_of_atoms": 1.54, "density_g_per_cm3": 8.85, "volume_Å3_per_atom": 21.76, "magnetic_order": "antiferromagnetic", "kind_of_order_is_decided_in_this_method": true, "net_moment_μB_per_formula_unit": 0.0, "formation_energy_with_spin_orbit_eV_per_atom": -0.328, "band_gap_with_spin_orbit_eV": 0.0, "states_at_fermi_level_with_spin_orbit_per_eV_per_atom": 0.66, "dimensions_of_bonding": 3, "is_polar": false, "nearest_neighbours_Å": {"Ti–Ti": 2.83, "Ti–Bi": 2.89, "Zr–Bi": 2.99}, "neighbours": {"Zr": "5 Bi (4 at 2.99 and 1 at 3.03 Å), 4 Zr at 3.52 Å and 4 Ti at 3.63 Å", "Ti": "4 Ti at 2.83 Å, 4 Bi at 2.89 Å and 4 Zr at 3.63 Å", "Bi": "4 Ti at 2.89 Å and 5 Zr (4 at 2.99 and 1 at 3.03 Å)"}, "lowest_mixture_of_other_formulas": [{"formula": "ZrTi2Bi", "space_group": "Cmcm", "share_of_atoms": 0.667, "formation_energy_eV_per_atom": -0.318, "structure_is_from": "Alexandria"}, {"formula": "ZrBi", "space_group": "Cmcm", "share_of_atoms": 0.333, "formation_energy_eV_per_atom": -0.477, "structure_is_from": "the Materials Project"}], "energy_above_that_mixture_meV_per_atom": 10}, "notes_on_the_results": {"notes": ["DFT reaches this structure both by itself and after a learned potential has taken the relaxation's first steps. No distortion of lower symmetry was looked for, except any that an order of spins or orbitals brings, so the crystal may be unstable against one.", "Another structure of this formula, one built by analogy with a form of ZrTiAs, in space group I4/mmm, is level with the crystal, and has nearly the same volume.", "Only some starts reach its moments, and DFT often gives such a metal moments that the real one lacks, so this one's may not be real."]}, "run_times": {"relaxation_and_ground_state": ["The learned potential PET-MAD, first guess at the structure, which DFT may not use (6 atoms): 12 s on 4 vCPUs (AMD EPYC).", "r²SCAN single point, 14 runs: from 4 s (6 atoms, 384 k-points, light settings) to 23 s (12 atoms, 196 k-points, spin-polarised, light settings) on 4 vCPUs, summing to 2.5 min.", "r²SCAN single point, 4 runs (12 atoms, spin-polarised, light settings): from 15 s (200 k-points) to 54 s (250 k-points) on 16 vCPUs (Intel Xeon), summing to 1.9 min.", "r²SCAN relaxation, 3 runs (6 atoms, spin-polarised): from 24 s (294 k-points, 7 steps) to 38 s (648 k-points, 5 steps) on 16 vCPUs (Intel Xeon), summing to 90 s.", "r²SCAN relaxation (6 atoms, 128 k-points, 4 steps): 6 s on 4 vCPUs (AMD EPYC).", "r²SCAN single point with band energies (6 atoms, 648 k-points, bands at 160 k-points, spin-polarised): 13 s on 16 vCPUs (Intel Xeon).", "r²SCAN single point with density of states (6 atoms, 144 k-points, 1,152-point k-mesh for the density of states, spin-polarised): 20 s on 4 vCPUs (AMD EPYC).", "r²SCAN+SOC single point with density of states (6 atoms, 144 k-points, 1,152-point k-mesh for the density of states): 35 s on 16 vCPUs (Intel Xeon).", "Together these used 79 vCPU-minutes."]}}